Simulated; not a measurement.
{"formula": "Ba2SrSn2Sb4", "space_group": "C2/m", "property": "relaxed structure and formation energy", "method": {"name": "r²SCAN+rVV10", "program": "dft"}, "notes": ["The values with spin–orbit coupling rest on a further run, with no atom moved. All the others leave it out.", "The hull is built from a list of measured and predicted phases of these elements, in the same method. Most of those were relaxed by a learned potential and then loosely by DFT, which in a few left the potential's cell as it was.", "The states at the Fermi level are averaged over about 0.1 eV.", "A label such as Sb1 counts that element's sites, in the structure's order.", "Our list of phases has no other structure of this formula, so none was compared."], "structure": {"cell": {"a": 16.598, "b": 5.265, "c": 7.591, "beta": 106.89}, "sites": [["Ba", "4i", 0.1364, 0, 0.5883], ["Sr", "2a", 0, 0, 0], ["Sn", "4i", 0.3354, 0, 0.9795], ["Sb", "4i", 0.2126, 0, 0.2006], ["Sb", "4i", 0.4928, 0, 0.2947]], "relaxed_in": "r²SCAN+rVV10", "before_relaxation": {"source": "a calculated one from the Alexandria database", "space_group": "C2/m", "cell": {"a": 16.65, "b": 5.183, "c": 7.839, "beta": 105.02}, "sites": [["Ba", "4i", 0.136, 0, 0.5816], ["Sr", "2a", 0, 0, 0], ["Sn", "4i", 0.3399, 0, 0.9887], ["Sb", "4i", 0.2148, 0, 0.2058], ["Sb", "4i", 0.4989, 0, 0.3058]]}}, "values": {"formation_energy_eV_per_atom": -0.799, "energy_above_hull_meV_per_atom": 52, "cohesive_energy_eV_per_atom": 3.52, "band_gap_eV": 0.0, "states_at_fermi_level_per_eV_per_atom": 0.3, "unenhanced_sommerfeld_coefficient_mJ_per_K2_per_mol_of_atoms": 0.71, "density_g_per_cm3": 5.69, "volume_Å3_per_atom": 35.26, "magnetic_order": "none", "formation_energy_with_spin_orbit_eV_per_atom": -0.8, "band_gap_with_spin_orbit_eV": 0.0, "states_at_fermi_level_with_spin_orbit_per_eV_per_atom": 0.31, "dimensions_of_bonding": 3, "is_polar": false, "nearest_neighbours_Å": {"Sn–Sb": 2.97, "Sr–Sb": 3.41, "Ba–Sb": 3.53}, "neighbours": {"Ba": "7 Sb at 3.53 to 3.81 Å, 3 Sn (1 at 3.75 and 2 at 4.13 Å), 1 Ba at 4.33 Å and 2 Sr at 4.36 and 4.38 Å [1 more Sb at 4.45 Å]", "Sr": "6 Sb (2 at 3.41 and 4 at 3.48 Å), 4 Sn at 3.76 Å and 4 Ba (2 at 4.36 and 2 at 4.38 Å)", "Sn": "4 Sb (2 at 2.97 and 2 at 2.99 Å), 1 Ba at 3.75 Å and 2 Sr at 3.76 Å [2 more Ba at 4.13 Å]", "Sb1": "3 Sn (2 at 2.97 and 1 at 2.99 Å), 1 Sr at 3.41 Å and 3 Ba (1 at 3.53 and 2 at 3.67 Å)", "Sb2": "1 Sn at 2.99 Å, 1 Sb at 3.06 Å (Sn–Sb–Sb 127°), 2 Sr at 3.48 Å and 4 Ba (2 at 3.66 and 2 at 3.81 Å)"}, "shortest_distances_of_other_pairs_Å": {"Sn–Sn": 3.95}, "lowest_mixture_of_other_formulas": [{"formula": "Ba2Sb3", "space_group": "P2_1/c", "share_of_atoms": 0.37, "formation_energy_eV_per_atom": -1.057, "structure_is_from": "the Materials Project"}, {"formula": "Sr5Sn2Sb6", "space_group": "Pbam", "share_of_atoms": 0.289, "formation_energy_eV_per_atom": -0.931, "structure_is_by_analogy": true}, {"formula": "Ba5Sn2Sb6", "space_group": "Pbam", "share_of_atoms": 0.193, "formation_energy_eV_per_atom": -0.99, "structure_is_by_analogy": true}, {"formula": "Sn", "share_of_atoms": 0.148}], "energy_above_that_mixture_meV_per_atom": 52}, "notes_on_the_results": {"notes": ["DFT reaches this structure both by itself and after a learned potential has taken the relaxation's first steps. No distortion of lower symmetry was looked for, except any that an order of spins or orbitals brings, so the crystal may be unstable against one.", "The formation energy is relative to bcc Ba, fcc Sr (ferromagnetic in r²SCAN+rVV10, unlike the real metal; the moments lower that metal by about 8 meV per Sr atom), grey Sn and rhombohedral Sb.", "No moments survive from a start with parallel spins."], "on_the_method": {"known_error": "On compounds with a large volume per atom in our tests, it missed measured formation enthalpies by 0.06 eV per atom and volumes by 1.7% on average. Its competing phases and elements may have used any of our builds. Put on one zero, their energies agreed within 0.13 meV per atom in nine of ten, but about one magnetic run in fifty ended in another state."}}, "run_times": {"relaxation_and_ground_state": ["The learned potential PET-MAD, first guess at the structure, which DFT may not use (9 atoms): 15 s on 4 vCPUs (AMD EPYC).", "r²SCAN+rVV10 single point, 3 runs (9 atoms): from 15 s to 20 s (both of those: 36 k-points, spin-polarised) on 4 vCPUs (AMD EPYC), summing to 52 s.", "r²SCAN+rVV10 single point (9 atoms, 120 k-points, spin-polarised, light settings): 11 s on 16 vCPUs (AMD EPYC).", "r²SCAN+rVV10 relaxation, 4 runs (9 atoms): from 15 s (64 k-points, 6 steps) to 27 s (135 k-points, 10 steps) on 16 vCPUs (AMD EPYC), summing to 87 s.", "r²SCAN+rVV10 single point with band energies (9 atoms, 160 k-points, bands at 216 k-points): 20 s on 16 vCPUs (AMD EPYC).", "r²SCAN+rVV10 single point with density of states (9 atoms, 72 k-points, 576-point k-mesh for the density of states): 12 s on 16 vCPUs (AMD EPYC).", "r²SCAN+rVV10+SOC single point with density of states (9 atoms, 72 k-points, 576-point k-mesh for the density of states): 60 s on 16 vCPUs (AMD EPYC).", "Together these used 55 vCPU-minutes."]}}